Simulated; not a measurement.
{"formula": "BaSe", "space_group": "R3m", "property": "refractive index and optical absorption", "method": {"name": "r²SCAN+rVV10 by independent particles, moved to HSE06's gap, without excitons, local fields, phonons or spin–orbit coupling", "program": "dft", "known_error": "In our tests on 54 crystals with direct gaps over 1.2 eV, it missed the refractive index measured below the gap by 3% on average, while Abbe numbers were about a quarter too high, and absorption near the edge was often only half the measured."}, "notes": ["The onsets share the error of HSE06's gap. In our tests on 150 semiconductors to which it gave 1 to 4 eV, HSE06 missed the measured gap by 0.3 eV on average, and was up to about 1 eV too narrow in ionic ones.", "Coordinates of k are in the reciprocal axes of the conventional cell.", "The remaining notes are on the crystal's structure and ground state.", "The gap in r²SCAN+rVV10 is typically 20 to 30% too narrow, by our tests."], "caution": "Some of these results are doubtful; see the notes after them.", "structure": {"cell": {"a": 4.562, "c": 23.98}, "sites": [["Ba", "3a", 0, 0, 0], ["Ba", "3a", 0, 0, 0.1688], ["Se", "3a", 0, 0, 0.4167], ["Se", "3a", 0, 0, 0.5852]], "relaxed_in": "r²SCAN+rVV10", "starting_structure": "a calculated one from the Alexandria database"}, "values": {"refractive_index_at_long_wavelengths": 2.2, "electronic_permittivity": 4.83, "refractive_index_at_589_nm": 2.32, "refractive_index_at_589_nm_by_polarisation": {"across c": 2.29, "along c": 2.38}, "birefringence_at_long_wavelengths": 0.067, "birefringence_at_589_nm": 0.091, "abbe_number": 12, "onset_of_direct_absorption_at_1_per_μm_eV": 3.23, "onset_above_band_gap_eV": 0.36, "onset_of_direct_absorption_at_10_per_μm_eV": 3.47, "direct_absorption_at_589_nm_per_μm": 0, "efficiency_of_an_ideal_solar_cell_0.5_μm_thick_by_direct_absorption_percent": 2.3}, "measured": ["Measured on BaSe (rock-salt, Fm-3m): electronic permittivity 4.9.", "Measured on BaSe (cubic, Fm-3m): refractive index 2.268 (at 589 nm, 298 K).", "Measured on BaSe (B1, Fm-3m): refractive index 2.268 (at 589 nm)."], "ground_state": {"method": "r²SCAN+rVV10", "program": "dft", "energy_above_hull_meV_per_atom": 80, "magnetic_order": "none"}, "notes_on_the_results": {"notes": ["Every transition is moved up by 0.55 eV, which makes the least direct gap 3.22 eV, as in HSE06. The band gap in HSE06 is 2.87 eV, and without phonons nothing is absorbed between the two.", "The transition across r²SCAN+rVV10's least direct gap, at the zone-boundary point k = (0, 0.5, 1), is allowed: its Kane energy 2|p|²/m is 1.10 eV, as a mean over polarisations (1.7 across c and 0.00 along c).", "The polarisations' onsets lie close together: their spread, from where one reaches 1 per μm to where all do, is 0.04 eV.", "Up to 10 eV, the mean ε₂, smoothed by 0.1 eV, has a peak of 9.0 at 6.8 eV.", "Sunlight (AM1.5G) offers 2.6 mA/cm² above the band gap of 2.87 eV, of which a film 500 nm thick on a mirror, with no reflection at its front, absorbs 1.0 by direct transitions. With only the radiative loss of a perfect absorber with that gap, a film's efficiency would be 2.3%. With so indirect a gap a real film also absorbs with a phonon's help, as silicon does, and could be far more efficient.", "Spin–orbit coupling, which is left out, narrows the band gap by 0.06 eV, and may move the onsets by as much.", "The remaining notes are on the crystal's structure and ground state.", "The crystal lies 80 meV per atom above another structure of this formula, a measured one (COD 9008601) in space group Fm-3m."]}, "run_times": {"this_property": ["HSE06 single point with band energies (4 atoms, 64 k-points, bands at 2 k-points): 12 s on 16 vCPUs (AMD EPYC).", "r²SCAN+rVV10 single point with independent-particle optics (4 atoms, 108 k-points, 62 bands, k·p interpolation between the k-points): 14 s on 4 vCPUs (AMD EPYC).", "r²SCAN+rVV10 single point with independent-particle optics (4 atoms, 108 k-points, 1 k-point for the optics, 21 empty bands): 13 s on 4 vCPUs (AMD EPYC).", "Together these used 5.0 vCPU-minutes."]}}